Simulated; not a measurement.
{"formula": "YRhPd2Ga4", "space_group": "R-3m", "property": "electric field gradients and quadrupole couplings", "method": {"name": "r²SCAN", "program": "our DFT code", "known_error": "In our tests on 74 crystals, 83 quadrupole couplings of various elements lay typically 10% from the measured ones, and within 25% four times in five, though small ones can be far off."}, "notes": ["The gradients are for atoms at rest. Vzz is the tensor's principal value of largest size. A coupling is the size of eQVzz/h, for the isotope's tabulated quadrupole moment Q (Stone, IAEA, INDC(NDS)-0833, 2021). A site's number counts its element's sites in the structure's order.", "The gradient at Pd is what is left of large parts that cancel. In our repeats of gradients over 0.3 × 10²¹ V/m² that passed our other checks, our DFT code's and VASP's sizes differed by over a quarter at 3 of 36 sites of Pd and 12 of 55 of Pt."], "caution": "Some of these results are doubtful; see the notes after them.", "values": {"sites": {"Y": {"Vzz_1e21_V_per_m2": 2.36, "asymmetry": 0.0}, "Rh": {"Vzz_1e21_V_per_m2": null}, "Pd": {"Vzz_1e21_V_per_m2": -1.19, "asymmetry": 0.0, "isotope": "105Pd", "quadrupole_coupling_size_MHz": 19.0, "highest_NQR_line_MHz": 5.71}, "Ga1": {"Vzz_1e21_V_per_m2": 6.67, "asymmetry": 0.0, "Vzz_axis": "along c (towards a neighbouring Pd)", "isotope": "69Ga", "quadrupole_coupling_size_MHz": 27.6, "highest_NQR_line_MHz": 13.8}, "Ga2": {"Vzz_1e21_V_per_m2": -2.87, "asymmetry": 0.0, "Vzz_axis": "along c (towards a neighbouring Rh)", "isotope": "69Ga", "quadrupole_coupling_size_MHz": 11.9, "highest_NQR_line_MHz": 5.93}}}, "structure": {"cell": {"a": 4.22, "c": 26.191}, "sites": [["Y", "3a", 0, 0, 0], ["Rh", "3b", 0, 0, 0.5], ["Pd", "6c", 0, 0, 0.2368], ["Ga", "6c", 0, 0, 0.1332], ["Ga", "6c", 0, 0, 0.4]], "relaxed_in": "r²SCAN", "starting_structure": "a calculated one from the Alexandria database"}, "ground_state": {"method": "r²SCAN", "program": "our DFT code", "energy_above_hull_meV_per_atom": 91, "magnetic_order": "none"}, "notes_on_the_results": {"notes": ["In 10²¹ V/m², Vzz comes out as −0.61 (asymmetry 0.00) at Rh. That isn't given as a value, since it changes much with the k-points.", "By Löwdin's projections, Ga1's p orbital along the axis of Vzz holds 0.64 electrons, and the two across it 0.75 each on average; Ga2's p orbital along the axis of Vzz holds 0.81 electrons, and the two across it 0.75 each on average. These counts move charge from anions to cations, so they compare only between sites with like neighbours, and to about 0.03 electron. In our tests an imbalance of under 0.2 electron followed the gradient poorly.", "At Y and Pd, a coarser mesh of k-points may change the gradient by up to a quarter, or by 0.04 × 10²¹ V/m² where it is small."]}, "run_times": {"this_property": ["Our DFT code, r²SCAN single point with electric field gradients (8 atoms, 3,200 k-points): 9 s on 16 vCPUs (AMD EPYC).", "Our DFT code, r²SCAN single point with electric field gradients (8 atoms, 1,350 k-points): 40 s on 4 vCPUs (Intel Xeon).", "Our DFT code, r²SCAN single point (8 atoms, 722 k-points): 38 s on 4 vCPUs (Intel Xeon).", "Together these used 7.6 vCPU-minutes."]}}